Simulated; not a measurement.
{"formula": "ZnGa2Cl6", "space_group": "C2/c", "property": "refractive index and optical absorption", "method": {"name": "r²SCAN+rVV10 by independent particles, moved to HSE06's gap, without excitons, local fields, phonons or spin–orbit coupling", "program": "dft", "known_error": "In our tests on 54 crystals with direct gaps over 1.2 eV, it missed the refractive index measured below the gap by 3% on average, while Abbe numbers were about a quarter too high, and absorption near the edge was often only half the measured."}, "notes": ["Local fields would lower the index and the absorption most for light polarised perpendicular to its chains.", "The onsets rest on HSE06's gap, which is too narrow in such halides, and leave out excitons, which lower a real edge and so take back part of that error. In our tests on five, that gap lay from 1.5 eV under the measured edge of absorption to 0.3 above it.", "Coordinates of k are in the reciprocal axes of the conventional cell.", "The remaining notes are on the crystal's structure and ground state.", "The gap of a halide in r²SCAN+rVV10 is typically 25 to 35% too narrow, by our tests."], "caution": "The crystal's structure or ground state is in some doubt; see the notes after the results.", "structure": {"cell": {"a": 13.966, "b": 11.16, "c": 6.182, "beta": 103.27}, "sites": [["Zn", "4e", 0, 0.0096, 0.25], ["Ga", "8f", 0.0876, 0.4169, 0.2662], ["Cl", "8f", 0.0944, 0.0984, 0.5603], ["Cl", "8f", 0.1674, 0.4247, 0.6368], ["Cl", "8f", 0.1441, 0.2657, 0.1201]], "relaxed_in": "r²SCAN+rVV10", "starting_structure": "a calculated one from the Alexandria database"}, "values": {"refractive_index_at_long_wavelengths": 1.82, "electronic_permittivity": 3.32, "refractive_index_at_589_nm": 1.86, "refractive_index_at_589_nm_by_polarisation": {"along b": 1.84, "at 48° from a": 1.86, "at 35° from c": 1.89}, "birefringence_at_long_wavelengths": 0.046, "birefringence_at_589_nm": 0.053, "abbe_number": 28, "onset_of_direct_absorption_at_1_per_μm_eV": 4.63, "onset_above_band_gap_eV": 0.0, "onset_of_direct_absorption_at_10_per_μm_eV": 4.88, "direct_absorption_at_589_nm_per_μm": 0, "efficiency_of_an_ideal_solar_cell_0.5_μm_thick_by_direct_absorption_percent": 0.0}, "ground_state": {"method": "r²SCAN+rVV10", "program": "dft", "energy_above_hull_meV_per_atom": 36, "magnetic_order": "none"}, "notes_on_the_results": {"notes": ["Every transition is moved up by 0.71 eV, which makes the least direct gap 4.63 eV, as in HSE06. That is also its band gap.", "The transition across r²SCAN+rVV10's least direct gap, at the zone-boundary point k = (1, 0, 0), is allowed: its Kane energy 2|p|²/m is 2.04 eV, as a mean over polarisations.", "Some polarisation reaches 1 per μm at 4.63 eV, and at 5.19 eV all of them do, a spread of 0.56 eV. The first polarisation lies nearly perpendicular to the bc plane and the last along c, 90° apart.", "Up to 12 eV, the mean ε₂, smoothed by 0.1 eV, has peaks of 2.4 at 5.5 eV and 4.1 at 9.9 eV.", "The remaining notes are on the crystal's structure and ground state.", "The crystal's relaxation moved far from the starting structure."]}, "run_times": {"this_property": ["HSE06 single point with band energies (18 atoms, 12 k-points, bands at 3 k-points): 32 s on 16 vCPUs (Intel Xeon).", "r²SCAN+rVV10 single point with independent-particle optics (18 atoms, 36 k-points, 165 bands, k·p interpolation between the k-points): 2.7 min on 4 vCPUs (Intel Xeon).", "r²SCAN+rVV10 single point with independent-particle optics (18 atoms, 36 k-points, 1 k-point for the optics, 43 empty bands): 76 s on 4 vCPUs (Intel Xeon).", "Together these used 25 vCPU-minutes."]}}